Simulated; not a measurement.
{"formula": "C16H22F4I2N2", "space_group": "P-1", "property": "orbital make-up of the electronic states", "method": {"name": "r²SCAN+rVV10, with Löwdin's projections of the states", "program": "our DFT code", "known_error": "In our tests on 61 crystals, our DFT code and VASP agreed within 0.05 eV on a centre and 1 point on a share nine times in ten, but another choice of orbitals often changes a share by 10 to 60% of itself, and typically moves a centre by 0.1 eV, or by 0.3 for an early metal's d and 0.7 for a metal's p."}, "notes": ["Our DFT code projects the states on free atoms' orbitals, made orthogonal by Löwdin's method, and our own script averages over energy, so counts and shares are approximate.", "A shell's centre is the mean energy of the middle 80% of its filled states, over all its element's atoms, and its marks are the means around their 10% and 90% points. Its count includes its share of the bonds, so a formally empty shell has one too.", "Energies are from the valence-band top, and states are counted down to −12 eV. A shell may have gaps between its marks, so its centre is a mean and needn't be a level. Weight in a distant band can pull a mark far out, and the centre too.", "The shares of the highest filled and the lowest empty state are means over any states that are degenerate with them. Those within 0.3 eV can differ, since a flatter band nearby can outweigh that state.", "The rest of the states lies in shells that aren't named, such as most elements' outer s, or in no orbital, as between the atoms.", "These states are calculated without spin–orbit coupling, which would split I 5p.", "The remaining notes are on the crystal's structure and ground state.", "In a crystal of molecules, the gap in r²SCAN+rVV10 was typically 35 to 45% narrower than by G₀W₀ in our tests."], "caution": "Some of these results are doubtful; see the notes after them.", "values": {"filled_shells": {"C 2p": {"electrons_per_atom": 2.8, "centre_eV": -5.06, "lower_mark_eV": -9.6, "upper_mark_eV": -1.8}, "H 1s": {"electrons_per_atom": 0.7, "centre_eV": -5.22, "lower_mark_eV": -10.2, "upper_mark_eV": -2.1}, "N 2p": {"electrons_per_atom": 3.8, "centre_eV": -4.32, "lower_mark_eV": -9.4, "upper_mark_eV": -0.3}, "I 5p": {"electrons_per_atom": 4.8, "centre_eV": -1.59, "lower_mark_eV": -4.5, "upper_mark_eV": -0.4}, "F 2p": {"electrons_per_atom": 5.2, "centre_eV": -6.27, "lower_mark_eV": -9.4, "upper_mark_eV": -3.5}}, "shares_within_0.3_eV_of_the_valence_band_top_percent": {"C 2p": 29, "I 5p": 28, "N 2p": 27, "H 1s": 7, "F 2p": 4, "the rest": 5}, "shares_within_0.3_eV_of_the_conduction_band_bottom_percent": {"C 2p": 44, "I 5p": 24, "F 2p": 7, "N 2p": 2, "H 1s": 2, "the rest": 21}, "shares_of_the_highest_filled_state_percent": {"C 2p": 36, "I 5p": 36, "N 2p": 15, "F 2p": 6, "H 1s": 4, "the rest": 3}, "shares_of_the_lowest_empty_state_percent": {"I 5p": 29, "C 2p": 23, "F 2p": 9, "H 1s": 3, "N 2p": 3, "the rest": 33}}, "structure": {"cell": {"a": 5.17, "b": 5.942, "c": 15.034, "alpha": 99.5, "beta": 96.06, "gamma": 100.29}, "sites": [["C", "2i", 0.0222, 0.0026, 0.354], ["C", "2i", 0.1307, 0.2072, 0.4325], ["C", "2i", 0.2363, 0.96, 0.295], ["C", "2i", 0.2485, 0.4223, 0.3958], ["C", "2i", 0.3173, 0.5816, 0.9426], ["C", "2i", 0.4037, 0.694, 0.0318], ["C", "2i", 0.4179, 0.3863, 0.912], ["C", "2i", 0.4538, 0.3683, 0.3342], ["H", "2i", 0.0244, 0.7558, 0.5263], ["H", "2i", 0.0526, 0.1556, 0.6209], ["H", "2i", 0.0899, 0.4795, 0.3566], ["H", "2i", 0.1444, 0.959, 0.6882], ["H", "2i", 0.1595, 0.8186, 0.237], ["H", "2i", 0.2854, 0.1605, 0.4779], ["H", "2i", 0.3404, 0.5669, 0.4515], ["H", "2i", 0.3989, 0.9086, 0.3359], ["H", "2i", 0.3756, 0.6709, 0.6246], ["H", "2i", 0.4698, 0.1401, 0.2178], ["H", "2i", 0.4718, 0.4823, 0.6961], ["N", "2i", 0.3353, 0.1711, 0.2607], ["I", "2i", 0.0426, 0.7021, 0.8561], ["F", "2i", 0.3108, 0.8816, 0.0667], ["F", "2i", 0.3505, 0.2732, 0.8252]], "relaxed_in": "r²SCAN+rVV10", "starting_structure": "a measured one from the Crystallography Open Database"}, "ground_state": {"method": "r²SCAN+rVV10", "program": "our DFT code", "energy_above_hull_meV_per_atom": 241, "magnetic_order": "none"}, "notes_on_the_results": {"notes": ["What a shell has below the lowest energy that is counted, as in the 2s bands of N, O and F, is left out, so its count can be short. That limit may run through a band here, so the marks and centres of H 1s may depend on it.", "The remaining notes are on the crystal's structure and ground state.", "Its volume ends 6% smaller than in the measured structure from which it began. The calculation leaves out thermal and zero-point expansion."]}, "run_times": {"this_property": ["Our DFT code, r²SCAN+rVV10 single point with density of states (46 atoms, 75 k-points, 440-point k-mesh for the density of states): 96 s on 16 vCPUs (AMD EPYC)."]}}